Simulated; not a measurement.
{"film": "amorphous silicon oxycarbide with 9% C and no H", "gas": "Ne", "method": "Plane-wave PAW DFT in VASP 6.6.1, at Γ, in fixed periodic cells with one neutral molecule or atom of the gas. The learned potential PET-MAD-S 1.6, with D3, proposed the sites and paths, and chose the optimiser's steps. Any structure here was then relaxed on r²SCAN+rVV10's own forces, with a cutoff of 400 eV and VASP's standard PAW datasets for most non-metals. Those settings also gave the vibrations, and leave multiple bonds such as N₂'s about 1% too long. Energies are single points at those structures, with more accurate datasets and a cutoff of 600 eV, in r²SCAN+rVV10, rev-vdW-DF2, PBE0-D3(BJ) and r²SCAN. The last lacks long-range dispersion, and any of them may prefer another site or path than the first's. Spin is assumed to be absent. Energies have no zero-point or thermal term, unless they say so.", "cells": "The film is modelled by 5 periodic cells, with no surface, which were chosen from 12 for a low energy and a wide gap. Each was built from chosen groups, with no dangling bond, by Wooten, Winer and Weaire's bond switching on our own rough springs, at a chosen 2.3 g/cm³, so its chemistry is assumed, and a deposited film has more defects. The learned potential PET-MAD-S 1.6 then relaxed each, with or without a brief anneal, and kept whichever of 50 or more local disturbances lowered it, and r²SCAN+rVV10 relaxed it to zero stress. This case tried 5 of them, with their atoms relaxed again in VASP.", "check_against_measurements": "This case has no verdict of its own. r²SCAN+rVV10's medians, with zero-point energy, were compared with measurements by marks that were set beforehand. For He, Ne, H₂, O₂, Ar and N₂ in plain, melt-quenched amorphous SiO₂ they're 0.07 eV from silica glass's heats of solution on average, and five bind too strongly. That passes the mark of 0.1 eV, but is 64% of their mean size, so it shows little more than that they're small. SiO₂ of ordinary density that was built by bond switching does the same.", "known_errors": "These are in r²SCAN+rVV10, with percentages of the values' mean size. A case's cells scatter by 0.12 eV (33%) on average, as a standard deviation, so a median of five is itself rough. In cells of 22 films, nearly all of light elements, eight k-points, relaxing at the final settings, or single points in a second code (our DFT code) each moved the value by at most 0.006 eV (under 2%) on average, as did eight copies of the cell with one molecule, in the learned potential. A harder search from another seed found a site more than 0.05 eV lower in 1 of 30 cells, by 0.38 eV (57% of that one).", "film_alone": {"atoms_in_a_cell": {"Si": 42, "C": 10, "O": 64}, "density_g_per_cm3": 2.39, "median_gap_at_Γ_eV": {"r²SCAN+rVV10": 5.06, "rev-vdW-DF2": 4.44, "PBE0-D3(BJ)": 6.71, "r²SCAN": 5.12}}, "definitions": "A cell's energy of solution is that of moving one molecule or atom from the vacuum to the lowest site found in that cell, and is negative where it binds. The gas has to stay whole, with no new covalent bond, though it may bind to a metal's ion, and H₂O, NH₃, HF and H₂ to any cation. The potential relaxed it from dozens of starts in each cell, and r²SCAN+rVV10 from the lowest few of those. A real film also has rare sites that cells so small lack, which could hold the first of a gas more tightly. The gas's vibrations are harmonic, with the film held. One whose force constant is negative or under 0.05 eV/Å² is listed as soft, and is raised to that wherever it's used. The film's strain energy is that of its atoms as they stand, with the gas taken away, minus the relaxed film's. Two of the film's atoms count as bonded up to 0.33 Å beyond their covalent radii's sum, but not a metal to a metal, Si or Ge, nor two cations that only share an edge. A bond is listed as broken or made only if their distance also changes by more than 0.5 Å.", "cells_with_a_value": 5, "median_energy_of_solution_eV": {"r²SCAN+rVV10": -0.16, "rev-vdW-DF2": -0.1, "PBE0-D3(BJ)": -0.08, "r²SCAN": -0.06}, "methods_with_dispersion_agree": {"on_the_sign": true, "spread_eV": 0.08, "as_a_percent_of_r²SCAN+rVV10's": 50}, "r²SCAN+rVV10's_median_with_the_gas's_zero-point_energy_eV": -0.15, "by_cell": {"cell 1": {"energy_above_the_free_gas_eV": {"r²SCAN+rVV10": -0.16, "rev-vdW-DF2": -0.11, "PBE0-D3(BJ)": -0.09, "r²SCAN": -0.06}, "r²SCAN+rVV10": {"zero-point_energy_above_the_free_gas's_eV": 0.01, "gas's_wavenumbers_per_cm": ["soft", 50, 70], "nearest_contacts_Å": "Ne···O 3.10, Ne···O 3.10, Ne···O 3.13, Ne···O 3.16, Ne···O 3.18, Ne···O 3.19", "gas's_Bader_charge": -0.01, "from_its_centre_to_the_untouched_film's_nearest_atom_Å": 3.09, "film's_largest_move_Å": "O 0.01", "film's_strain_energy_eV": 0.0, "film's_bonds_changed": "none", "film's_atoms_within_4_Å_of_that_centre": "O -1.29 2.68 0.86; O 0.41 -2.87 -1.08; O 1.89 -1.91 1.61; O -2.31 -1.43 1.61; O 2.86 1.01 0.94; O 2.59 -1.55 -1.05; O 1.24 2.96 0.21; Si 0.16 3.16 1.38; O 1.14 -0.09 3.27; O 0.64 2.36 2.67; Si 1.17 -1.68 3.01; Si 1.71 -2.55 -2.00; Si 3.00 -2.09 0.45; O -0.31 -2.25 2.99; O -1.54 -1.76 -2.99; Si 2.75 2.59 0.53; Si 0.36 1.23 3.74; O 1.15 -1.86 -3.32"}}, "cell 2": {"energy_above_the_free_gas_eV": {"r²SCAN+rVV10": -0.14, "rev-vdW-DF2": -0.09, "PBE0-D3(BJ)": -0.07, "r²SCAN": -0.05}, "r²SCAN+rVV10": {"zero-point_energy_above_the_free_gas's_eV": 0.01, "gas's_wavenumbers_per_cm": [30, 50, 70], "nearest_contacts_Å": "Ne···O 2.92, Ne···O 3.03, Ne···O 3.07, Ne···O 3.09, Ne···O 3.19, Ne···Si 3.31", "gas's_Bader_charge": -0.01, "from_its_centre_to_the_untouched_film's_nearest_atom_Å": 2.92, "film's_largest_move_Å": "O 0.07", "film's_strain_energy_eV": 0.0, "film's_bonds_changed": "none", "film's_atoms_within_4_Å_of_that_centre": "O 1.60 -1.68 -1.78; O -2.17 1.75 -1.19; O 0.81 1.28 2.68; O 1.28 2.78 0.48; O -1.83 -2.28 -1.28; Si 0.48 2.67 1.90; O 2.81 1.57 -1.28; Si 1.75 2.80 -1.08; O -1.12 2.93 1.60; O 2.03 -2.91 0.51; Si 1.65 -3.13 -1.05; C 0.45 2.73 -2.55; Si -1.28 -3.55 -0.47; O -3.49 -0.47 -1.52; Si -1.50 2.55 -2.46; O -1.31 -3.46 1.14; O 0.20 -3.81 -1.01"}}, "cell 3": {"energy_above_the_free_gas_eV": {"r²SCAN+rVV10": -0.16, "rev-vdW-DF2": -0.1, "PBE0-D3(BJ)": -0.07, "r²SCAN": -0.06}, "r²SCAN+rVV10": {"zero-point_energy_above_the_free_gas's_eV": 0.01, "gas's_wavenumbers_per_cm": [40, 60, 90], "nearest_contacts_Å": "Ne···O 2.93, Ne···O 2.99, Ne···O 3.01, Ne···O 3.07, Ne···O 3.11, Ne···O 3.11", "gas's_Bader_charge": -0.01, "from_its_centre_to_the_untouched_film's_nearest_atom_Å": 2.92, "film's_largest_move_Å": "O 0.01", "film's_strain_energy_eV": 0.0, "film's_bonds_changed": "none", "film's_atoms_within_4_Å_of_that_centre": "O -1.15 -0.28 2.68; O 2.08 -0.45 -2.09; O -2.47 -0.19 -1.70; O 1.78 2.26 1.07; O 1.69 2.09 -1.57; O -0.51 1.67 -2.58; O -0.30 -1.23 -2.98; O 0.90 -1.91 2.51; O 1.29 0.52 3.08; O -2.34 2.42 0.66; Si 0.28 -0.68 3.36; O -0.71 -3.38 1.10; Si 2.02 3.05 -0.31; Si -1.82 -0.66 -3.14; Si 1.23 -0.88 -3.43; Si 1.74 2.00 2.66; Si 1.00 2.02 -3.04; O -1.13 3.63 -1.05"}}, "cell 4": {"energy_above_the_free_gas_eV": {"r²SCAN+rVV10": -0.15, "rev-vdW-DF2": -0.09, "PBE0-D3(BJ)": -0.08, "r²SCAN": -0.05}, "r²SCAN+rVV10": {"zero-point_energy_above_the_free_gas's_eV": 0.01, "gas's_wavenumbers_per_cm": [40, 50, 70], "nearest_contacts_Å": "Ne···O 3.04, Ne···O 3.04, Ne···O 3.10, Ne···O 3.13, Ne···O 3.18, Ne···O 3.20", "gas's_Bader_charge": -0.01, "from_its_centre_to_the_untouched_film's_nearest_atom_Å": 3.03, "film's_largest_move_Å": "O 0.01", "film's_strain_energy_eV": 0.0, "film's_bonds_changed": "none", "film's_atoms_within_4_Å_of_that_centre": "O -2.88 -0.05 0.96; O 2.73 -0.86 1.03; O 1.70 0.69 -2.50; O 0.82 -1.92 -2.32; O -1.45 -1.58 2.36; O 1.20 1.72 2.41; O -0.36 -3.21 -0.23; O -1.44 1.64 2.48; Si 0.84 -3.23 -1.36; Si -2.87 -1.60 1.48; Si -0.10 1.64 3.40; Si -2.95 1.08 2.16; O -0.32 -0.12 -3.87; Si 0.69 1.18 -3.68; O 3.79 0.62 -0.91; O 1.53 -1.54 3.33"}}, "cell 5": {"energy_above_the_free_gas_eV": {"r²SCAN+rVV10": -0.16, "rev-vdW-DF2": -0.11, "PBE0-D3(BJ)": -0.08, "r²SCAN": -0.06}, "r²SCAN+rVV10": {"zero-point_energy_above_the_free_gas's_eV": 0.01, "gas's_wavenumbers_per_cm": [40, 50, 70], "nearest_contacts_Å": "Ne···O 3.01, Ne···O 3.04, Ne···O 3.07, Ne···O 3.07, Ne···O 3.15, Ne···O 3.19", "gas's_Bader_charge": -0.01, "from_its_centre_to_the_untouched_film's_nearest_atom_Å": 3.0, "film's_largest_move_Å": "O 0.01", "film's_strain_energy_eV": 0.0, "film's_bonds_changed": "none", "film's_atoms_within_4_Å_of_that_centre": "O -2.83 0.90 0.48; O 0.35 -0.03 -3.02; O -0.69 -2.72 1.25; O 2.47 0.45 -1.76; O -0.83 2.28 -2.01; O 2.12 2.38 0.15; O -1.02 3.16 0.50; O -2.83 -1.90 -0.10; O 2.25 -2.62 -0.39; Si -0.39 1.41 -3.32; Si 3.04 1.79 -1.06; Si 1.97 -0.27 -3.13; O -3.16 -0.14 -1.99; Si -0.70 3.57 -1.04; O -1.86 -2.21 -2.52; Si -2.26 -3.03 0.88; Si -3.11 -1.74 -1.68; Si -3.79 0.70 -0.78; O 0.51 -2.91 -2.65"}}}, "run_times": ["r²SCAN+rVV10 relaxation and vibrations of the free gas, in VASP (1 atoms): 50 s on 16 vCPUs (AMD EPYC).", "single points in r²SCAN+rVV10, then rev-vdW-DF2, then r²SCAN, then PBE0-D3(BJ), in VASP, 16 runs (1 to 117 atoms): 209 to 2,202 s each on 16 vCPUs (AMD EPYC, Intel Xeon).", "r²SCAN+rVV10 relaxation of the film alone, in VASP, 6 runs (116 atoms): 166 to 425 s each on 16 vCPUs (AMD EPYC, Intel Xeon).", "the search for sites and paths with the learned potential PET-MAD-S 1.6, 5 runs (117 atoms): 933 to 2,129 s each on 16 vCPUs (AMD EPYC, Intel Xeon).", "r²SCAN+rVV10 relaxation of the gas at a site, in VASP, 20 runs (117 atoms): 144 to 591 s each on 16 vCPUs (AMD EPYC, Intel Xeon).", "r²SCAN+rVV10 search for the saddle at a top, in VASP, 21 runs (117 atoms): 364 to 2,459 s each on 16 vCPUs (AMD EPYC, Intel Xeon).", "r²SCAN+rVV10 relaxations from both sides of the highest top, in VASP, 5 runs (117 atoms): 1,192 to 2,254 s each on 16 vCPUs (AMD EPYC, Intel Xeon).", "single points in r²SCAN+rVV10, in VASP, 10 runs (116 atoms): 212 to 425 s each on 16 vCPUs (AMD EPYC, Intel Xeon).", "r²SCAN+rVV10 vibrations of the gas in the held film, in VASP, 10 runs (117 atoms): 461 to 615 s each on 16 vCPUs (AMD EPYC, Intel Xeon)."]}